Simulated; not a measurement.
{"formula": "AgSbO3", "space_group": "Fd-3m", "property": "formation and cohesive energy", "units": {"formation energy": "eV per atom", "cohesive energy": "eV per atom"}, "notes": ["The measured volume is a single paper's, mostly at room temperature, and other papers' can differ from it by 1 or 2%.", "These energies are for 0 K, without zero-point motion, and without spin–orbit coupling unless their method names it.", "The starting structure is a measured one from the Crystallography Open Database, with 20 atoms in the primitive cell.", "A method without structure_from relaxed the crystal itself. Its time sums all of its runs on this crystal, with any search of magnetic orders. A method with structure_from starts from that ground state, whose runs its time leaves out, and so does one with relaxed_again_from, which then relaxes the crystal by its own method. Runs on elements and free atoms, which many crystals share, are mostly left out too. Machines differ, so like runs' times can differ severalfold. K-points are counted before symmetry."], "calculated": {"the local density approximation": [{"method": "LDA", "program": "our DFT code", "notes": ["Its PAW files were made for PBE, and in tests two programs' LDA formation energies typically differed by 0.01 eV per atom, and by 0.02 in oxides."], "values": {"formation energy": -1.182}, "volume_above_measured_percent": -1.9, "vCPU_hours": 0.098, "longest_run": "Our DFT code, LDA single point (20 atoms, 4×4×4 k-mesh, spin-polarised): 16 s on 4 vCPUs (AMD EPYC)"}], "GGAs": [{"method": "BLYP", "program": "our DFT code", "values": {"formation energy": -0.934}, "volume_above_measured_percent": 9.3, "vCPU_hours": 0.33, "longest_run": "Our DFT code, BLYP single point (40 atoms, 32 k-points, spin-polarised, light settings): 50 s on 4 vCPUs (AMD EPYC)"}, {"method": "PBE", "program": "VASP 6.6.1", "values": {"formation energy": -0.936}, "volume_above_measured_percent": 5.8}, {"method": "PBE", "program": "our DFT code", "values": {"formation energy": -0.942}, "volume_above_measured_percent": 5.6, "vCPU_hours": 0.12, "longest_run": "Our DFT code, PBE single point (20 atoms, 4×4×4 k-mesh, spin-polarised, light settings): 16 s on 4 vCPUs (AMD EPYC)"}, {"method": "PBEsol", "program": "our DFT code", "values": {"formation energy": -0.992}, "volume_above_measured_percent": 1.3, "vCPU_hours": 0.12, "longest_run": "Our DFT code, PBEsol single point (20 atoms, 4×4×4 k-mesh, spin-polarised): 18 s on 4 vCPUs (AMD EPYC)"}, {"method": "PBEsol", "program": "VASP 6.6.1", "values": {"formation energy": -0.99}, "volume_above_measured_percent": 1.5}, {"method": "revPBE", "program": "our DFT code", "values": {"formation energy": -0.824}, "volume_above_measured_percent": 8.0, "vCPU_hours": 0.28, "longest_run": "Our DFT code, revPBE single point (40 atoms, 32 k-points, spin-polarised, light settings): 29 s on 4 vCPUs (AMD EPYC)"}, {"method": "RPBE", "program": "our DFT code", "values": {"formation energy": -0.825}, "volume_above_measured_percent": 9.0, "vCPU_hours": 0.33, "longest_run": "Our DFT code, RPBE single point (40 atoms, 32 k-points, spin-polarised, light settings): 43 s on 4 vCPUs (AMD EPYC)"}], "GGAs with dispersion forces": [{"method": "BEEF-vdW", "program": "VASP 6.6.1", "values": {"formation energy": -0.977}, "volume_above_measured_percent": 7.2}, {"method": "optB86b-vdW", "program": "VASP 6.6.1", "values": {"formation energy": -1.055}, "volume_above_measured_percent": 3.3}, {"method": "optB88-vdW", "program": "VASP 6.6.1", "values": {"formation energy": -1.098}, "volume_above_measured_percent": 4.4}, {"method": "PBE+D3", "program": "our DFT code", "values": {"formation energy": -0.982}, "volume_above_measured_percent": 3.2, "vCPU_hours": 0.12, "longest_run": "Our DFT code, PBE+D3 single point (20 atoms, 4×4×4 k-mesh, spin-polarised, light settings): 16 s on 4 vCPUs (AMD EPYC)"}, {"method": "rev-vdW-DF2", "program": "VASP 6.6.1", "values": {"formation energy": -1.041}, "volume_above_measured_percent": 3.6}, {"method": "revPBE+D3", "program": "our DFT code", "values": {"formation energy": -0.907}, "volume_above_measured_percent": 3.4, "vCPU_hours": 0.12, "longest_run": "Our DFT code, revPBE+D3 relaxation (20 atoms, 4×4×4 k-mesh, 6 steps): 19 s on 4 vCPUs (AMD EPYC)"}, {"method": "rVV10", "program": "VASP 6.6.1", "values": {"formation energy": -1.065}, "volume_above_measured_percent": 6.5}, {"method": "vdW-DF-cx", "program": "VASP 6.6.1", "values": {"formation energy": -1.007}, "volume_above_measured_percent": 2.2}, {"method": "vdW-DF2", "program": "VASP 6.6.1", "values": {"formation energy": -1.089}, "volume_above_measured_percent": 11.5}, {"method": "vdW-DF3-opt2", "program": "VASP 6.6.1", "values": {"formation energy": -1.07}, "volume_above_measured_percent": 3.1}], "meta-GGAs": [{"method": "LAK", "program": "VASP 6.6.1", "values": {"formation energy": -1.24}, "volume_above_measured_percent": 4.2}, {"method": "MS2", "program": "VASP 6.6.1", "values": {"formation energy": -1.026}, "volume_above_measured_percent": 1.6}, {"method": "revTPSS", "program": "VASP 6.6.1", "notes": ["In our tests this functional took one or more elements, which it isn't run on, to energies that seem too low by over 0.1 eV per atom. A compound could do the same."], "values": {"formation energy": -0.977}, "volume_above_measured_percent": 2.4}, {"method": "r²SCAN", "program": "our DFT code", "values": {"formation energy": -1.151, "cohesive energy": 3.94}, "volume_above_measured_percent": 1.2, "vCPU_hours": 0.11, "longest_run": "Our DFT code, r²SCAN single point (20 atoms, 6×6×6 k-mesh): 12 s on 4 vCPUs (Intel Xeon 6975P-C)"}, {"method": "r²SCAN", "program": "VASP 6.6.1", "values": {"formation energy": -1.143, "cohesive energy": 3.91}, "volume_above_measured_percent": 1.5}, {"method": "r²SCAN", "program": "ABINIT 10.8.3", "notes": ["With this program's PAW files, the formation energies of some oxides, nitrides and fluorides lay 0.04 to 0.07 eV per atom from another program's in tests."], "values": {"formation energy": -1.154}, "volume_above_measured_percent": 0.8}, {"method": "r²SCAN+D3", "program": "our DFT code", "values": {"formation energy": -1.173}, "volume_above_measured_percent": 0.2, "vCPU_hours": 0.12, "longest_run": "Our DFT code, r²SCAN+D3 single point (20 atoms, 4×4×4 k-mesh, spin-polarised): 20 s on 4 vCPUs (AMD EPYC)"}, {"method": "r²SCAN+D4", "program": "our DFT code", "values": {"formation energy": -1.189}, "volume_above_measured_percent": 0.4, "vCPU_hours": 0.1, "longest_run": "Our DFT code, r²SCAN+D4 relaxation (20 atoms, 4×4×4 k-mesh, 5 steps): 20 s on 4 vCPUs (AMD EPYC)"}, {"method": "r²SCAN+rVV10", "program": "our DFT code", "values": {"formation energy": -1.195, "cohesive energy": 4.1}, "volume_above_measured_percent": 0.2, "vCPU_hours": 0.25, "longest_run": "Our DFT code, r²SCAN+rVV10 single point (20 atoms, 4×4×4 k-mesh, spin-polarised, light settings): 24 s on 16 vCPUs (AMD EPYC)"}, {"method": "SCAN", "program": "VASP 6.6.1", "values": {"formation energy": -1.077}, "volume_above_measured_percent": 1.0}, {"method": "r²SCAN+rVV10, corrected for spin–orbit coupling", "program": "our DFT code", "structure_from": "r²SCAN+rVV10", "spin_orbit_shift_from": {"formation energy": "r²SCAN+rVV10+SOC in our DFT code"}, "values": {"formation energy": -1.185}, "vCPU_hours": 0.15, "longest_run": "Our DFT code, r²SCAN+rVV10+SOC single point with band energies (20 atoms, 4×4×4 k-mesh, with a search for the band edges over many further k-points): 26 s on 16 vCPUs (Intel Xeon)"}, {"method": "r²SCAN, corrected for spin–orbit coupling", "program": "our DFT code", "structure_from": "r²SCAN", "spin_orbit_shift_from": {"formation energy": "r²SCAN+SOC in our DFT code"}, "values": {"formation energy": -1.14}, "vCPU_hours": 0.04, "H100_GPU_hours": 0.0009, "longest_run": "Our DFT code, r²SCAN+SOC single point with band energies (20 atoms, 4×4×4 k-mesh, bands at 6 k-points): 9 s on 16 vCPUs (AMD EPYC)"}], "hybrid functionals": [{"method": "HSE06", "program": "our DFT code", "values": {"formation energy": -1.025}, "volume_above_measured_percent": 1.3, "vCPU_hours": 1.2, "longest_run": "Our DFT code, HSE06 relaxation (20 atoms, 3×3×3 k-mesh, 5 steps): 50 s on 16 vCPUs (AMD EPYC)"}, {"method": "HSE06", "program": "VASP 6.6.1", "values": {"formation energy": -1.019}, "volume_above_measured_percent": 1.5}, {"method": "HSE06+D3", "program": "our DFT code", "values": {"formation energy": -1.048}, "volume_above_measured_percent": -1.0, "vCPU_hours": 1.2, "longest_run": "Our DFT code, HSE06+D3 single point (20 atoms, 3×3×3 k-mesh, spin-polarised): 68 s on 16 vCPUs (Intel Xeon)"}, {"method": "HSEsol", "program": "our DFT code", "values": {"formation energy": -1.073}, "volume_above_measured_percent": -1.3, "vCPU_hours": 2.0, "longest_run": "Our DFT code, HSEsol single point (20 atoms, 3×3×3 k-mesh, spin-polarised): 2.3 min on 16 vCPUs (Intel Xeon)"}, {"method": "PBE0", "program": "our DFT code", "values": {"formation energy": -1.04}, "volume_above_measured_percent": 1.2, "vCPU_hours": 1.5, "longest_run": "Our DFT code, PBE0 single point (20 atoms, 3×3×3 k-mesh, spin-polarised): 86 s on 16 vCPUs (Intel Xeon)"}, {"method": "r²SCAN0", "program": "our DFT code", "values": {"formation energy": -1.181}, "volume_above_measured_percent": -0.9, "vCPU_hours": 1.6, "longest_run": "Our DFT code, r²SCAN0 single point (20 atoms, 3×3×3 k-mesh): 85 s on 16 vCPUs (Intel Xeon)"}, {"method": "r²SCANh", "program": "our DFT code", "values": {"formation energy": -1.162}, "volume_above_measured_percent": 0.3, "vCPU_hours": 1.1, "longest_run": "Our DFT code, r²SCANh single point (20 atoms, 3×3×3 k-mesh, spin-polarised): 65 s on 16 vCPUs (AMD EPYC)"}, {"method": "HSE06, corrected for spin–orbit coupling", "program": "our DFT code", "structure_from": "HSE06", "spin_orbit_shift_from": {"formation energy": "r²SCAN+SOC in our DFT code"}, "values": {"formation energy": -1.015}, "vCPU_hours": 1.2, "longest_run": "Our DFT code, HSE06+SOC single point with band energies (20 atoms, 16 k-points, bands at 1 k-point): 2.0 min on 32 vCPUs (Intel Xeon)"}]}, "without_a_value": [{"methods": ["B3LYP in our DFT code"], "why": "It ran, and gave no value of this that we count. Its report says: Elemental Sb couldn't be calculated in B3LYP, so there is no formation energy."}, {"methods": ["AM05 in VASP"], "why": "It ran, and gave no value of this that we count. Its report says: Elemental O couldn't be calculated in AM05, so there is no formation energy."}, {"methods": ["r²SCAN-L in VASP"], "why": "Our set-up doesn't run it."}, {"methods": ["OFR2 in VASP"], "why": "Our set-up doesn't run it."}]}